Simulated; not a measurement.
{"reaction": "[GaH2(NEtMe)]2 → 2 GaH2(NEtMe)", "what": "Splitting the dimer of (ethylmethylamido)dihydridogallium, in the gas", "ligands": {"NEtMe": "ethylmethylamido"}, "about": "Each species is calculated as one uncharged molecule in vacuum, in its lowest form found, whatever its form in a real solid, liquid or vapour. Molecules are chosen to fill series, and some have never been made.", "series": ["Splitting the dimer of MH2(NEtMe), in the gas", "Splitting the dimer of Ga(NEtMe)Z2, in the gas", "Splitting the dimer of GaH2Z, in the gas"], "method": {"program": "The DFT code, in Gaussian basis sets, with all electrons and scalar relativity (X2C).", "structures": "Shapes, conformers and spins were searched with the learned potential OrbMol-v2. The lowest few of each spin were then relaxed in PBE0-D3(BJ), which also gave the harmonic vibrations. That used x2c-TZVPPall on C and H, and the energies' basis on other atoms.", "energies": "Single points on those structures, each with a search for lower electronic states, in x2c-TZVPPall (quadruple zeta from K on) with added diffuse functions, and with no counterpoise correction. Open shells are unrestricted, and so is a singlet where that lowers it. Each species has the spin that is lowest in ωB97M-V, which is the main method. ωB97M(2) is a double hybrid.", "CCSD(T)": "On restricted Hartree–Fock orbitals, in x2c-TZVPPall, plus MP2's change on going to x2c-QZVPPall with added diffuse functions. Hf to Hg instead have cc-pwCVTZ-PP and cc-pwCVQZ-PP, with core potentials. The valence is correlated, with any shells just under it, and the rest is frozen. It isn't extrapolated to a complete basis.", "thermal_terms": "An ideal gas at 1 bar, of rigid rotors with PBE0-D3(BJ)'s unscaled harmonic vibrations. The entropy of modes under about 100 cm⁻¹ is damped by Grimme's formula. Only one conformer counts, so entropies and free energies of floppy molecules are rough. All the methods share these terms, and the spin–orbit shift.", "charges_and_bond_orders": "Intrinsic charges and spin populations come from the DFT code's own form of intrinsic atomic orbitals, and bond orders are Wiberg–Mayer indices in similar orbitals.", "spin_orbit_coupling": "Only degenerate radicals' first-order lowering is counted, from their PBE0 orbitals, or for a free atom from the DFT code's built-in PBE atom."}, "check_against_measurements": "This reaction counts as unchecked, as the check had too few cases like it. On 20 measured enthalpies of splitting dimers (halides of Li, Na, K, Al, Ga, In, Sn and Fe, and Al2Me6), ωB97M-V is off by a mean of 5 kJ/mol (3.1%), and passes the marks that were set beforehand.", "check_of_the_search": "Of 139 random reactions that were searched again, with 2.5 times the effort and other random starts, 0 of 263 species and 2 of 32 saddles came out over 4 kJ/mol lower. The largest fall in a barrier was 41 kJ/mol (13%). The reaction enthalpies moved by a mean of 0.1 kJ/mol (0.04%). That leaves out 1 whose repeat hadn't ended.", "products_less_reactants": {"enthalpy_at_298_K_kJ_per_mol": {"ωB97M-V": 191.0, "PBE0-D3(BJ)": 186.1, "r²SCAN-D4": 187.7, "ωB97M(2)": 193.9, "CCSD(T)": 197.4}, "agreement": "The 5 values agree on its sign. They span 11 kJ/mol, or 6% of ωB97M-V's.", "its_parts_kJ_per_mol": {"ωB97M-V electronic energy": 199.2, "spin–orbit shift": 0.0, "PBE0-D3(BJ) zero-point energy": -10.2, "heating to 298 K": 2.0}, "PBE0-D3(BJ)_entropy_at_298_K_J_per_mol_K": 220, "ωB97M-V_Gibbs_energy_at_1_bar_kJ_per_mol": {"298 K": 125, "500 K": 80, "700 K": 36}, "D3(BJ)_dispersion's_part_of_PBE0's_value_kJ_per_mol": 28.2}, "ceilings_on_the_rate": {"method": "A rough ceiling, as no path was searched: the equilibrium constant, times the rate at which the two products would rejoin if every collision of hard spheres 5 Å across did so, and at most kT/h. A barrier to rejoining, a change of spin or the need to line up makes the real rate lower, perhaps by powers of ten. It's the forward rate alone, in the high-pressure limit, so a small molecule at a reactor's pressure can be far slower, and a surface far faster. The rates aren't checked against measurements, and an error of 10 kJ/mol changes one 8-fold at 300 °C. The methods share their entropies, whose error can be tenfold too, and isn't in the spread.", "200 °C": {"log10_of_the_rate_per_s": {"ωB97M-V": -0.2, "PBE0-D3(BJ)": 0.4, "r²SCAN-D4": 0.2, "ωB97M(2)": -0.5, "CCSD(T)": -0.9}, "spread_across_methods_in_powers_of_ten": 1.2, "in_ωB97M-V": {"set_by": "the products' parting", "ΔH_kJ_per_mol": 189, "log10_of_the_prefactor_of_exp(−ΔH/RT)_per_s": 20.7}}, "300 °C": {"log10_of_the_rate_per_s": {"ωB97M-V": 3.5, "PBE0-D3(BJ)": 3.9, "r²SCAN-D4": 3.8, "ωB97M(2)": 3.2, "CCSD(T)": 2.9}, "spread_across_methods_in_powers_of_ten": 1.0, "in_ωB97M-V": {"set_by": "the products' parting", "ΔH_kJ_per_mol": 188, "log10_of_the_prefactor_of_exp(−ΔH/RT)_per_s": 20.6}}, "400 °C": {"log10_of_the_rate_per_s": {"ωB97M-V": 6.0, "PBE0-D3(BJ)": 6.4, "r²SCAN-D4": 6.3, "ωB97M(2)": 5.8, "CCSD(T)": 5.5}, "spread_across_methods_in_powers_of_ten": 0.9, "in_ωB97M-V": {"set_by": "the products' parting", "ΔH_kJ_per_mol": 186, "log10_of_the_prefactor_of_exp(−ΔH/RT)_per_s": 20.5}}}, "species": [{"species": "[GaH2(NEtMe)]2", "name": "(ethylmethylamido)dihydridogallium dimer", "formula": "C6H20Ga2N2", "spin": "singlet", "starts_relaxed": {"by the learned potential": 64, "by DFT, until clearly higher": 3}, "in_PBE0-D3(BJ)": {"bonds_to_the_centre": [{"ligand": "H", "count": 4, "distances_Å": {"Ga–H": 1.558}, "bond_order": 0.93, "relaxed_force_constant_N_per_m": 221, "ligand's_intrinsic_charge_e": -0.16}, {"ligand": "NEtMe", "count": 2, "binds": "bridging", "distances_Å": {"Ga–N": [2.016, 2.019]}, "sum_of_those_bonds'_orders": 1.14, "ligand's_intrinsic_charge_e": -0.19}], "angles_degrees": {"H–Ga–H": [125], "H–Ga–N": [108, 109, 110], "N–Ga–N": [88]}, "distance_between_the_centres_Å": 2.872, "bond_order_between_the_centres": 0.05, "centre's_charge_e": {"intrinsic": 0.5, "Bader": 1.35}, "dipole_moment_D": 0.4, "highest_filled_level_eV": -7.08, "orbital_gap_eV": 6.88, "zero_point_energy_kJ_per_mol": 662.6, "entropy_at_298_K_J_per_mol_K": 509, "strongest_harmonic_infrared_bands_[cm⁻¹,km/mol]": [[595, 127], [697, 450], [731, 214], [1952, 259], [1962, 407]], "atoms_Å": "Ga 0.000 0.000 0.000; H 0.755 -0.212 -1.346; H -1.514 -0.276 0.241; C 1.542 -3.031 0.437; C 2.109 -1.764 1.048; N 1.097 -0.798 1.492; C 0.286 -1.332 2.587; H 0.963 -3.613 1.155; H 0.898 -2.797 -0.415; H 2.352 -3.666 0.076; H 2.744 -1.261 0.316; H 2.754 -2.023 1.899; H -0.383 -0.560 2.968; H -0.331 -2.176 2.269; H 0.922 -1.661 3.417; Ga 1.866 1.015 1.934; H 3.263 1.132 1.255; H 1.549 1.374 3.416; C 1.667 3.986 0.236; C 1.029 2.723 -0.312; N 0.480 1.827 0.713; C -0.634 2.446 1.430; H 0.946 4.626 0.745; H 2.468 3.744 0.939; H 2.104 4.567 -0.579; H 1.772 2.159 -0.879; H 0.231 2.991 -1.017; H -1.089 1.725 2.109; H -0.313 3.304 2.028; H -1.408 2.782 0.731"}}, {"species": "GaH2(NEtMe)", "name": "(ethylmethylamido)dihydridogallium", "formula": "C3H10GaN", "spin": "singlet", "starts_relaxed": {"by the learned potential": 32, "by DFT, until clearly higher": 2}, "in_PBE0-D3(BJ)": {"bonds_to_the_centre": [{"ligand": "H", "count": 2, "distances_Å": {"Ga–H": 1.546}, "bond_order": 0.94, "relaxed_force_constant_N_per_m": 233, "ligand's_intrinsic_charge_e": -0.15}, {"ligand": "NEtMe", "count": 1, "distances_Å": {"Ga–N": 1.811}, "bond_order": 1.08, "relaxed_force_constant_N_per_m": 374, "ligand's_intrinsic_charge_e": -0.26}], "angles_degrees": {"H–Ga–H": [128], "H–Ga–N": [116]}, "centre's_charge_e": {"intrinsic": 0.56, "Bader": 1.29}, "dipole_moment_D": 0.78, "highest_filled_level_eV": -6.33, "orbital_gap_eV": 5.43, "zero_point_energy_kJ_per_mol": 326.2, "entropy_at_298_K_J_per_mol_K": 364, "strongest_harmonic_infrared_bands_[cm⁻¹,km/mol]": [[592, 73], [728, 139], [1235, 68], [2008, 290], [2987, 98]], "atoms_Å": "Ga 0.000 0.000 0.000; H -0.197 0.045 -1.533; H -0.622 -0.989 1.013; C 2.806 0.999 2.488; C 1.374 1.355 2.115; N 1.087 1.267 0.700; C 1.732 2.278 -0.102; H 3.039 -0.022 2.179; H 3.527 1.668 2.016; H 2.949 1.072 3.569; H 1.154 2.373 2.469; H 0.692 0.687 2.649; H 1.415 2.194 -1.142; H 2.825 2.197 -0.085; H 1.473 3.287 0.248"}}], "notes_on_the_results": {"remarks": ["The dimer is bridged by 2 NEtMe."]}, "run_times": ["search over shapes, conformers and spins, with the learned potential OrbMol-v2, 2 runs (15 to 30 atoms): 75 to 616 s each on 4 vCPUs (AMD EPYC).", "PBE0-D3(BJ) relaxations and vibrations, in the DFT code (30 atoms): 397 s on 16 vCPUs (AMD EPYC).", "single points in four functionals, with PBE0's charges and bond orders, in the DFT code (30 atoms): 200 s on 16 vCPUs (AMD EPYC).", "PBE0-D3(BJ) relaxations and vibrations, in the DFT code (15 atoms): 216 s on 4 vCPUs (AMD EPYC).", "single points in four functionals, with PBE0's charges and bond orders, in the DFT code (15 atoms): 121 s on 4 vCPUs (AMD EPYC).", "CCSD(T) in a triple-zeta basis, and MP2 in a quadruple-zeta one, in the DFT code (30 atoms): 56 s on one H200.", "CCSD(T) in a triple-zeta basis, and MP2 in a quadruple-zeta one, in the DFT code (15 atoms): 62 s on 16 vCPUs (AMD EPYC)."]}